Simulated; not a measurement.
{"formula": "CaIn2N2", "space_group": "R-3m", "property": "relaxed structure and formation energy", "method": {"name": "r²SCAN", "program": "dft", "known_error": "On compounds other than oxides and halides in our tests, it missed measured formation enthalpies by 0.06 eV per atom and volumes by 1.6% on average. Its competing phases and elements may have used one too. Put on one zero, their energies agreed within 0.13 meV per atom in nine of ten, but about one magnetic run in fifty ended in another state."}, "notes": ["A learned potential took the relaxation's first steps, and DFT finished it. No distortion of lower symmetry was looked for, except any that an order of spins or orbitals brings, so the crystal may be unstable against one.", "The hull is built from a list of measured and predicted phases of these elements, in the same method. Most of those were relaxed by a learned potential and then loosely by DFT, which in a few left the potential's cell as it was.", "The formation energy is relative to fcc Ca, tetragonal In and N₂ molecules.", "The relaxed crystal is itself among the listed phases, one from the Materials Project."], "caution": "Some of these results are doubtful; see the notes after them.", "values": {"formation_energy_eV_per_atom": -0.491, "energy_above_hull_meV_per_atom": 81, "cohesive_energy_eV_per_atom": 3.78, "band_gap_eV": 0.0, "states_at_fermi_level_per_eV_per_atom": 0.004, "unenhanced_sommerfeld_coefficient_mJ_per_K2_per_mol_of_atoms": 0.01, "density_g_per_cm3": 6.28, "volume_Å3_per_atom": 15.75, "magnetic_order": "none", "dimensions_of_bonding": 3, "is_polar": false, "nearest_neighbours_Å": {"In–N": 2.25, "Ca–N": 2.49}, "neighbours": {"Ca": "6 N at 2.49 Å and 6 In at 3.27 Å [CaN₆ octahedron, angles 86 to 94°]", "In": "3 N at 2.25 Å, 3 In at 3.25 Å and 3 Ca at 3.27 Å", "N": "3 In at 2.25 Å and 3 Ca at 2.49 Å"}, "shortest_distances_of_other_pairs_Å": {"Ca–Ca": 3.41}, "lowest_mixture_of_other_formulas": [{"formula": "CaInN", "space_group": "Cmcm", "share_of_atoms": 0.6, "formation_energy_eV_per_atom": -0.752, "structure_is_from": "our own calculations"}, {"formula": "InN", "space_group": "P6_3mc", "share_of_atoms": 0.4, "formation_energy_eV_per_atom": -0.1, "structure_is_from": "the Materials Project"}], "energy_above_that_mixture_meV_per_atom": 1}, "structure": {"cell": {"a": 3.411, "c": 23.453}, "sites": [["Ca", "3a", 0, 0, 0], ["In", "6c", 0, 0, 0.2218], ["N", "6c", 0, 0, 0.3983]], "relaxed_in": "r²SCAN", "before_relaxation": {"source": "a calculated one from the Materials Project", "space_group": "R-3m", "cell": {"a": 3.42, "c": 23.456}, "sites": [["Ca", "3a", 0, 0, 0], ["In", "6c", 0, 0, 0.2216], ["N", "6c", 0, 0, 0.3984]]}}, "notes_on_the_results": {"notes": ["The states at the Fermi level are averaged over about 0.1 eV. The mesh of k-points doesn't resolve so few, so they and the Sommerfeld coefficient are only rough.", "Through its 6 N, Ca shares edges with 6 Ca and 6 In, and corners with 6 In. Through its 3 N, In shares edges with 3 Ca, and corners with 3 Ca and 6 In (In–N–In 98°).", "The strongest bonds, judged by their lengths, form layers, but the longer bonds between those add up to enough for the network to count as three-dimensional. They wouldn't if all were about 0.1 Å longer, so calling it three-dimensional says little about how firmly the layers hold.", "The crystal lies 81 meV per atom above another structure of this formula, one from our own calculations in space group R-3m too but with its atoms arranged differently. That structure has a formation energy of −0.572 eV per atom and 16.3 Å³ per atom, and is listed with 5 atoms in its primitive cell. On its own mesh of k-points, that structure's gap is 0.8 eV in r²SCAN (a full calculation, which looks between those k-points, may find it up to 1 eV narrower, or closed).", "No moments survive from a start with parallel spins.", "Any gap is under 0.05 eV, as the valence and conduction bands touch or nearly do. They are at most 0.01 eV apart.", "Its bands, in r²SCAN, touch or overlap only slightly, and that functional can close a real gap."]}, "run_times": {"relaxation_and_ground_state": ["r²SCAN single point, 2 runs (5 atoms): 6 s (121 k-points, spin-polarised) and 7 s (578 k-points) on 4 vCPUs (AMD EPYC).", "r²SCAN relaxation (5 atoms, 338 k-points, 6 steps): 10 s on 4 vCPUs (AMD EPYC).", "r²SCAN single point with band energies, 3 runs (5 atoms, 432 k-points): from 6 s (bands at 13 k-points) to 11 s (bands at 181 k-points) on 4 vCPUs (AMD EPYC), summing to 23 s.", "r²SCAN single point with band energies (5 atoms, 432 k-points, bands at 1,010 k-points): 10 s on 16 vCPUs (AMD EPYC).", "Together these used 5.7 vCPU-minutes."]}}